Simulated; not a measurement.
{"formula": "Ni12CuGe3", "space_group": "P4/mmm", "property": "electric field gradients and quadrupole couplings", "method": {"name": "r²SCAN", "program": "our DFT code", "known_error": "In our tests on 74 crystals, none a known magnet or with a U, 83 quadrupole couplings lay typically 10% from the measured ones, but small ones can be far off, and in four salts with nearly degenerate d orbitals Fe's Mössbauer splittings were mostly 1.6 to 3 times too large."}, "notes": ["The gradients are for atoms at rest. Vzz is the tensor's principal value of largest size. A coupling is the size of eQVzz/h, for the isotope's tabulated quadrupole moment Q (Stone, IAEA, INDC(NDS)-0833, 2021). A site's number counts its element's sites in the structure's order.", "The gradients are those of the magnetic state, whose order, uneven filling of the orbitals or slight distortion can give a site a gradient or an asymmetry that the structure's symmetry forbids. Where it makes a site's atoms differ, the largest is given. An NQR line leaves out the hyperfine field of that order, which would split it.", "The remaining notes are on the crystal's structure and ground state.", "r²SCAN can give a metal moments that are too large, or that the real one lacks, and can choose the wrong order."], "caution": "Some of these results are doubtful; see the notes after them.", "structure": {"cell": {"a": 3.53, "c": 14.079}, "sites": [["Ni", "1a", 0, 0, 0], ["Ni", "1b", 0, 0, 0.5], ["Ni", "2g", 0, 0, 0.2504], ["Ni", "4i", 0, 0.5, 0.1235], ["Ni", "4i", 0, 0.5, 0.3742], ["Cu", "1c", 0.5, 0.5, 0], ["Ge", "1d", 0.5, 0.5, 0.5], ["Ge", "2h", 0.5, 0.5, 0.2461]], "relaxed_in": "r²SCAN", "starting_structure": "a calculated one from the Alexandria database"}, "values": {"sites": {"Ni1": {"Vzz_1e21_V_per_m2": 2.14, "asymmetry": 0.0, "isotope": "61Ni", "quadrupole_coupling_size_MHz": 8.37, "highest_NQR_line_MHz": 4.19}, "Ni2": {"Vzz_1e21_V_per_m2": -4.77, "asymmetry": 0.0, "isotope": "61Ni", "quadrupole_coupling_size_MHz": 18.7, "highest_NQR_line_MHz": 9.34}, "Ni3": {"Vzz_1e21_V_per_m2": -3.7, "asymmetry": 0.0, "isotope": "61Ni", "quadrupole_coupling_size_MHz": 14.5, "highest_NQR_line_MHz": 7.26}, "Ni4": {"Vzz_1e21_V_per_m2": -0.89, "asymmetry": 0.62, "isotope": "61Ni", "quadrupole_coupling_size_MHz": 3.48, "highest_NQR_line_MHz": 1.85}, "Ni5": {"Vzz_1e21_V_per_m2": -4.36, "asymmetry": 0.02, "isotope": "61Ni", "quadrupole_coupling_size_MHz": 17.1, "highest_NQR_line_MHz": 8.55}, "Cu": {"Vzz_1e21_V_per_m2": -0.18, "asymmetry": 0.0, "Vzz_axis": "along c", "isotope": "63Cu", "quadrupole_coupling_size_MHz": 0.933, "highest_NQR_line_MHz": 0.466}, "Ge1": {"Vzz_1e21_V_per_m2": 0.17, "asymmetry": 0.0, "isotope": "73Ge", "quadrupole_coupling_size_MHz": 0.822, "highest_NQR_line_MHz": 0.137}, "Ge2": {"Vzz_1e21_V_per_m2": -0.22, "asymmetry": 0.0, "isotope": "73Ge", "quadrupole_coupling_size_MHz": 1.02, "highest_NQR_line_MHz": 0.171}}}, "ground_state": {"method": "r²SCAN", "program": "our DFT code", "energy_above_hull_meV_per_atom": 27, "magnetic_order": "ferromagnetic", "kind_of_order_is_decided_in_this_method": false}, "notes_on_the_results": {"notes": ["At Cu, a coarser mesh of k-points changes the gradient by 5%.", "By Löwdin's projections, Cu's d orbitals hold 9.73 electrons, and dxy + dx²−y² − (dxz + dyz)/2 − dz² is −0.02, with z along the axis of Vzz. These counts move charge from anions to cations, so they compare only between sites with like neighbours, and to about 0.03 electron. A positive imbalance makes Vzz more positive, but uneven p orbitals, which aren't counted, often outweigh it.", "The gradient at Ni1, Ni2, Ni3, Ni4 and Ni5 is less sure than the known error says. In our repeats of gradients over 0.3 × 10²¹ V/m² that passed our other checks, our DFT code's and VASP's sizes differed by over a quarter at 17 of 48 sites of Ni and 12 of 44 of Ir, against 4% of all others.", "At Ni1, Ni2, Ni3, Ni4, Ni5, Ge1 and Ge2, a coarser mesh of k-points may change the gradient by up to a quarter, or by 0.04 × 10²¹ V/m² where it is small.", "The remaining notes are on the crystal's structure and ground state.", "The magnetic order is undecided, since the lowest states are too close to rank with confidence."]}, "run_times": {"this_property": ["Our DFT code, r²SCAN single point with electric field gradients, 2 runs (16 atoms, spin-polarised): 73 s (512 k-points) and 1.7 min (1,014 k-points) on 16 vCPUs (AMD EPYC).", "Our DFT code, r²SCAN single point (16 atoms, 1,352 k-points, spin-polarised): 2.9 min on 16 vCPUs (AMD EPYC).", "Together these used 92 vCPU-minutes."]}}